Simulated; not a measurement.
{"fragment": "AlCpI", "formula": "AlC5H5I", "abbreviations": {"Cp": "cyclopentadienyl, C5H5"}, "face": "Al₃Sc(111)", "about": "Part of a network of reactions for the thermal atomic layer deposition of Al3Sc on itself. The slab was cut from the crystal at rev-vdW-DF2's lattice (a = 4.094 Å), and is 7.3 Å thick, with its lowest 50% of atoms held and Al and Sc outermost. In rev-vdW-DF2 it had the lowest surface energy of 9 endings of 5 low-index faces that aren't polar, each in its smallest cell, at chemical potentials midway between those of the film's equilibria with its two neighbouring solids. In rev-vdW-DF2's tests of this slab with Cl, CO and an adatom, a finer k-mesh than the energies' moved an energy of adsorption by up to 0.03 eV (2.3%), a wider cell (where the site was the same) by 0.04 eV (2.8%), and more held layers by 0.11 eV (7.6%), where the percentages are of those energies' mean size.", "method": "Plane-wave PAW DFT. rev-vdW-DF2 made the structures and vibrations, from starts that learned potentials proposed, and r²SCAN+rVV10, optB88-vdW and RPBE are single points on those structures. optB88-vdW is close kin to rev-vdW-DF2, so their agreement shows little, and RPBE has no dispersion, so it binds large fragments too weakly. A star marks what is adsorbed. Each fragment is alone in its cell on a clean face, where a film that grows is crowded and rough. Energies are electronic, with no zero-point energy unless they say so. The slab is Al48Sc16, with its lowest 32 atoms held, in a cell of 1.16 nm² by 25 Å, with a dipole correction. Its k-mesh is 2×2 shifted for structures and 3×3 shifted for energies, which are extrapolated from a Gaussian smearing of 0.2 eV. Each energy had a search for lower electronic states. rev-vdW-DF2's also tested for a magnet, and the other methods have spin only where it found one. Free molecules and solids were relaxed in rev-vdW-DF2 too, in cells and meshes of their own, and each method has one cutoff for them and the slab. Atoms count as bonded within 1.22 times the sum of their covalent radii plus 0.1 Å, and hollows of different stacking aren't told apart. Wavenumbers are with the slab held still, so by the reduced mass the stretch of a bond to one of its atoms is too low, by up to about half where that atom is much the lighter.", "search": "The learned potential PET-MAD relaxed 112 starts, which were made by docking it at random sites. It then tried 96 changes to the lowest. Another learned potential relaxed 144 more starts. DFT relaxed 5 of the proposed structures.", "known_errors": ["Against 9 binding energies of H, O and small molecules on Ru, Rh and Ir, derived from measurements, the mean absolute error was 0.33 eV (29% of the mean size) in rev-vdW-DF2, 0.49 (43%) in r²SCAN+rVV10, 0.33 (29%) in optB88-vdW and 0.29 (25%) in RPBE. In rev-vdW-DF2, all of them were too strong. RPBE's error is mostly that of NH₃ and two alkanes, which it binds too weakly or not at all. In rev-vdW-DF2, 7 differences between them of over 0.2 eV (0.61 on average) were 25% off, and 100% had the right sign. So rev-vdW-DF2 missed our pass mark (0.2 eV and 25%, with differences under 50% off and 85% right in sign). Trends between faces are barely tested. No measured case had a halogen, a precursor or a large ligand, or was on Mo or a compound.", "In all 26 whole reactions that were checked against tabulated enthalpies (of metal halides, carbonyls and RuO₄), all four methods put the way from the gaseous precursor to the film too far uphill, by a mean 1.6 to 1.9 eV a molecule (47% to 57% of the mean size). Their spread doesn't show this error, and how it's shared among the steps is unknown.", "A random 75 early fragments were searched again, about three times as hard and from another seed. In rev-vdW-DF2 that found a state over 0.1 eV lower (3% of a mean formation energy) in 6 of them, by at most 0.8 eV. The larger ones among them had had about 50 to 65 starts on PET-MAD, where later ones have 112."], "first_starts_that_became_something_else_on_PET-MAD": {"Al(Cp)* + I*": 42}, "formation_energy_eV": {"reaction": "Al(solid) + 5 CH4(g) + HI(g) → AlCpI* + 8 H2(g)", "rev-vdW-DF2": 3.24, "r²SCAN+rVV10": 3.92, "optB88-vdW": 3.09, "RPBE": 4.92, "range": "1.83 eV, 48% of their mean size (0.83 eV without RPBE)", "signs": "agree"}, "in_rev-vdW-DF2": {"bonded": "Al to 2 Al and 1 Sc; I to 1 Al and 1 Sc", "bonds_to_the_slab_Å": {"Al1–Al(s)": [2.74, 2.81], "Al1–Sc(s)": [2.99], "I12–Sc(s)": [2.98], "I12–Al(s)": [3.07]}, "own_bonds_Å": {"Al1–C2": 2.23, "Al1–C4": 2.37, "C2–C4": 1.42, "Al1–C6": 2.41, "C4–C6": 1.42, "Al1–C8": 2.34, "C6–C8": 1.43, "Al1–C10": 2.23, "C2–C10": 1.44, "C8–C10": 1.42, "Al1–I12": 3.01}, "bader_charge_e": -0.56, "bader_charges_e": {"Al1": 0.88, "C2": -0.26, "C4": -0.15, "C6": -0.22, "C8": -0.18, "C10": -0.25, "I12": -0.66}, "work_function_eV": {"clean": 4.43, "with_it": 3.89}, "d_band_centre_of_the_bonded_atoms_when_clean_eV": 1.95, "largest_move_of_a_slab_atom_Å": 0.26, "wavenumbers_cm-1": "31 41 47 50 70 85 96 114 164 195 219 391 577 583 783 788 811 834 835 876 886 993 1001 1045 1052 1113 1239 1339 1343 1411 1417 3053 3129 3133 3142 3154", "poses_and_their_eV_above_it_on_the_structures_mesh": [["Al to 2 Al and 1 Sc; I to 1 Al and 1 Sc", 0.0], ["Al to 2 Al and 1 Sc; I to 1 Al and 1 Sc", 0.02], ["Al to 2 Al and 1 Sc; C to 1 Sc; I to 1 Sc", 0.05]], "structure_Å": "Al1 0.00 0.00 2.11; C2 -0.15 -0.83 4.18; H3 -1.13 -0.88 4.65; C4 0.49 -1.88 3.47; H5 0.06 -2.85 3.24; C6 1.75 -1.40 3.01; H7 2.48 -1.97 2.44; C8 1.91 -0.06 3.47; H9 2.76 0.59 3.27; C10 0.74 0.30 4.19; H11 0.55 1.26 4.67; I12 -1.61 2.52 2.51; Sc(s) 1.70 -1.07 -0.10; Al(s) -1.26 -1.17 -0.02; Al(s) 0.45 1.50 -0.22; Sc(s) -1.17 3.88 -0.10; Al(s) -2.72 1.35 -0.10"}, "run_times": ["a search for a fragment's poses with the learned potential PET-MAD (76 atoms): 1,183 s on 16 vCPUs (AMD EPYC).", "relaxations with a learned potential, and not DFT (76 atoms): 23 s on one shared H100.", "rev-vdW-DF2 relaxation of a slab, 6 runs (64 to 76 atoms): 17 to 281 s each on 16 vCPUs (AMD EPYC).", "rev-vdW-DF2 single point on a slab, with a search for lower electronic states, 4 runs (64 to 76 atoms): 14 to 292 s each on 16 vCPUs (AMD EPYC, Intel Xeon).", "r²SCAN+rVV10 single point on a slab, with a search for lower electronic states, 2 runs (64 to 76 atoms): 59 to 147 s each on 16 vCPUs (AMD EPYC).", "optB88-vdW single point on a slab, with a search for lower electronic states, 2 runs (64 to 76 atoms): 23 to 43 s each on 16 vCPUs (AMD EPYC).", "RPBE single point on a slab, with a search for lower electronic states, 2 runs (64 to 76 atoms): 12 to 28 s each on 16 vCPUs (AMD EPYC).", "rev-vdW-DF2 force constants of an adsorbate by finite differences in the DFT code, 2 runs (76 atoms): 506 to 705 s each on 16 vCPUs (AMD EPYC)."]}